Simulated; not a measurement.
{"material": "amorphous In₅₀Sn₅₀ oxide", "family": "amorphous oxide semiconductors", "design": {"base": "In", "second": "Sn", "second_percent": 50, "third": null, "third_percent": 0, "fourth": null, "fourth_percent": 0}, "nominal_atomic_percent": {"In": 18.18, "O": 63.64, "Sn": 18.18}, "method": "The learned potential PET-MAD-S 1.6 cooled 6 melts of about 99 atoms (starting temperature 3500 to 3900 K) at 76 to 690 K/ps, with its pressure corrected to DFT's, to 45% of their starting temperature, and then to 300 K in a few ps. r²SCAN+rVV10 then relaxed each glass's atoms and volume at 0 K. Springs kept the hot anions from pairing. So fast a quench leaves more disorder than a real glass has, and the composition may really crystallise or unmix. VASP then calculated the cells in r²SCAN+rVV10 at one k-point, without spin. A learned potential proposes how the ions follow a strain or a field, and directions in which it slides are pinned. That can leave one cell's modulus a fifth too high. The moduli are Voigt's averages, an upper bound. Neighbours are counted within 1.32 times the cation's usual distance to its three nearest anions, and their means are over the cations. The mean bond length averages each kind of bond's median. The formation energy is from the elements' crystals and molecules, with no correction. The electrons' responses are plain r²SCAN's. The spectrum is of independent electrons on a finer mesh, with the empty bands raised by HSE06's shift. Tauc's line is fitted where α is 30,000 to 200,000 per cm, and no gap is given where it ends well below the cells' lowest transitions. The index is at 633 nm, from ε∞ in a finite field, with that spectrum's dispersion.", "check_against_measurements": {"summary": "Against measurements on dense films and bulk glasses of oxides and oxynitrides, this method's mean error, and its root-mean-square error in a change, were: density 1% low and 5% (45 cases); Young's modulus 18% low and 21% (29 cases); index 1% high and 3% (34 cases); dielectric constant κ 3% low and 37% (76 cases); Tauc gap 13% low and 23% (31 cases, and 1 with no value). Over amorphous materials of all sorts, they were 1% high and 2% for 50 bond lengths, and 1% high and 13% for 53 coordination numbers. No formation energy or thermal conductivity was compared.", "properties": {"density": {"bar": "met", "least_change_taken_as_resolved": "12%"}, "Young's modulus": {"bar": "missed, with an error in a change of 21% (23% among films), against a bar of 11% and 64% for predicting no change", "least_change_taken_as_resolved": "26%"}, "refractive index": {"bar": "missed, with an error in a change of 4.1% among films, against a bar of 3.5% and 19% for predicting no change", "least_change_taken_as_resolved": "7%"}, "dielectric constant κ": {"bar": "missed, with an error in a change of 37% (45% among films), against a bar of 15% and 90% for predicting no change", "least_change_taken_as_resolved": "57%"}, "mean bond length": {"bar": "missed, with an error in a change of 2.7% among films, against a bar of 2% and 22% for predicting no change", "least_change_taken_as_resolved": "4%"}, "mean coordination number": {"bar": "missed, with an error in a change of 13% (15% among films), against a bar of 10% and 69% for predicting no change", "least_change_taken_as_resolved": "17%"}}}, "density_g_per_cm3": {"mean": 6.786, "standard_error": 0.046, "cells": 6}, "youngs_modulus_gpa": {"mean": 115.496, "standard_error": 4.541, "cells": 6}, "static_dielectric_constant": {"mean": 16.025, "standard_error": 0.92, "cells": 4}, "mean_coordination": {"mean": 5.782, "standard_error": 0.036, "cells": 6}, "mean_bond_length_angstrom": {"mean": 2.111, "standard_error": 0.003, "cells": 6}, "formation_energy_ev_per_atom": {"mean": -1.772, "standard_error": 0.007, "cells": 6}, "neighbours": {"In": {"O": {"number": 5.787, "median_distance_angstrom": 2.161}}, "O": {"In": {"number": 1.653, "median_distance_angstrom": 2.161}, "Sn": {"number": 1.651, "median_distance_angstrom": 2.06}}, "Sn": {"O": {"number": 5.778, "median_distance_angstrom": 2.06}}}, "run_times": ["melt and quench on the learned potential PET-MAD-S 1.6 (99 atoms): 2,568 s on 16 vCPUs (Intel Xeon).", "r²SCAN+rVV10 relaxation in VASP, 6 runs (99 atoms): 443 to 824 s each on 16 vCPUs (AMD EPYC, Intel Xeon).", "r²SCAN response to a field in VASP, 4 runs (99 atoms): 1,571 to 3,548 s each on 16 vCPUs (AMD EPYC, Intel Xeon).", "r²SCAN+rVV10 force constants in VASP, 4 runs (99 atoms): 735 to 1,590 s each on 16 vCPUs (AMD EPYC, Intel Xeon).", "r²SCAN+rVV10 elastic constants in VASP, 6 runs (99 atoms): 1,130 to 2,196 s each on 16 vCPUs (AMD EPYC, Intel Xeon).", "HSE06 levels in VASP, 4 runs (99 atoms): 212 to 266 s each on 16 vCPUs (AMD EPYC, Intel Xeon).", "r²SCAN optical spectrum in VASP, 4 runs (99 atoms): 1,268 to 2,142 s each on 16 vCPUs (AMD EPYC, Intel Xeon).", "melt and quench on the learned potential PET-MAD-S 1.6 (with VASP's single points, to correct its pressure), 5 runs (99 atoms): 3,152 to 8,087 s each on 16 vCPUs (AMD EPYC)."]}